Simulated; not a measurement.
{"step": "H in the O vacancy → the vacancy + H on a nearby anion, in a cell of charge +1", "site": "a vacancy of O", "place": "6.0 Å into the β-Ga₂O₃ from interface 2, β-Ga₂O₃(-201) over amorphous Al₂O₃", "stack": "amorphous Al₂O₃ on β-Ga₂O₃(-201)", "series": ["the step H in the O vacancy → the vacancy + H on a nearby anion, in a cell of charge +1, at the O vacancy of β-Ga₂O₃ in a stack of amorphous Al₂O₃ on β-Ga₂O₃(-201), by its depth at interface 2, β-Ga₂O₃(-201) over amorphous Al₂O₃"], "model": "The clean cell has 270 atoms and is 10.6 × 10.6 Å in the plane. It repeats 14 Å of β-Ga₂O₃ and 11 Å of amorphous Al₂O₃, with no vacuum. The periodic stack has 14 Å of β-Ga₂O₃(-201), at its own lattice, and 11 Å of amorphous Al₂O₃, with two abrupt interfaces and no hydrogen. The glass was melted and quenched between the crystal's faces, with springs to keep the crystal whole, on the learned potential NEP89, and then annealed on the learned potential PET-MAD, while a restraint kept the layers from polarising along the normal. This one was chosen from 8 that r²SCAN relaxed, by their energies, gaps, built-in fields and odd coordinations. r²SCAN aged it by keeping whichever of 350 local disturbances lowered it, and relaxed its atoms and its period. It keeps a mean in-plane tension of 4 GPa, the interfaces' own included. It is one model of many possible local structures. The Al₂O₃ has partly ordered, following the crystal, with its O in five planes, so it is no true glass, though its band edges are taken as the glass's.", "method": "Plane-wave PAW DFT in our DFT code, with waves that fade out about a cutoff of 510 eV and end at 561, the one k-point (¼, ¼, ¼) and 0.01 eV of Gaussian smearing. A model of springs sketched routes for this step, with its possible partners and the sides from which they meet. A learned potential followed those, and proposed 4 routes. The meta-GGA r²SCAN took a single point at each one's top, and relaxed the ends of the lowest 2, with all atoms free in a fixed lattice. It ran a climbing-image nudged elastic band of five inner images on 2 of them, and the one with about the lowest top is given, with a preference for the named bonds and for low ends. The screened hybrid HSE06 then relaxed that route's ends and band again. The values in the double range-separated hybrid HISS are single points on HSE06's structures. A charge's periodic images are removed by this study's own solution of Komsa and Pasquarello's model for layered dielectrics. A band edge is the bulk's in the same functional, lined up by the potential in its layer. Every functional's start, top and end were solved with a search for lower electronic states. This is one step at one site of one model, and another mechanism can be lower. The energies have no vibrations, tunnelling or temperature.", "known_errors": "Against 10 measured activation energies of H₂'s reaction with dangling bonds and of the H's loss, with zero-point terms, HSE06 was 0.35 eV off on average (16% of their size). That missed our marks, but beat predicting no change between like cases. The others' mean misses were: HISS 0.36 eV (17%), r²SCAN 0.39 eV (18%). At the Si and Ge of a channel, its barriers counted from H₂ in the gas were on average 0.33 eV too low (21%), and its energies to free an H atom 0.48 eV too high (18%). Some of the measured barriers count from H₂ dissolved in the oxide, which could move that first error by 0.1 eV (6%) either way. Those are all in Si, SiGe, SiC or SiO₂, and no other material's, passivant's or step's energy was checked. In 162 cases drawn at random, a wider search from another seed found a top over 0.1 eV lower in r²SCAN for 11, by up to 1.05 eV (65% of its barrier). In 124 cases, VASP's r²SCAN barrier on the same structures differed by 0.01 eV on average (0.9%).", "conventions": "The reaction energy is the end's less the start's. Each is this route's own local minimum, with the reactants or the products side by side, and their lowest form can lie well under it. Atoms keep their numbers in the clean stack, but for added ones and the site's own H, which follow those, and z runs across the layers. Each near atom is given in one periodic image, so a bond may cross the cell's edge. An IAO charge is an atom's charge in our DFT code's intrinsic atomic orbitals. This thin cell's gap is wider than the bulk's, so it can hold a carrier on atoms that it would leave in a thick layer.", "bonds_in_HSE06": {"broken": ["Ga16–H271"], "formed": ["O80–H271"]}, "barrier_eV": {"HSE06": 1.86, "HISS": 2.12, "r²SCAN": 1.82}, "reverse_barrier_eV": {"HSE06": 0.94, "HISS": 0.97, "r²SCAN": 0.84}, "reaction_energy_eV": {"HSE06": 0.92, "HISS": 1.15, "r²SCAN": 0.98}, "agreement_of_the_functionals": {"spread_of_the_barrier": "0.30 eV, or 16% of HSE06's barrier", "all_give_the_reaction_energy_one_sign": true}, "paths": {"HSE06": {"distance_along_it_angstrom": [0.0, 0.52, 1.08, 1.66, 2.13, 2.57, 3.05], "uncorrected_energy_eV": [0.0, 0.2, 0.91, 1.86, 1.32, 1.03, 0.92], "lengths_angstrom": {"Ga16–H271": [1.64, 1.62, 1.59, 1.8, 2.1, 2.26, 2.34], "Ga30–H271": [2.2, 2.02, 1.96, 1.99, 2.15, 2.36, 2.45], "O80–H271": [2.76, 2.4, 1.93, 1.3, 0.99, 0.97, 0.99]}}, "r²SCAN": {"distance_along_it_angstrom": [0.0, 0.54, 1.14, 1.67, 2.08, 2.58, 3.05], "uncorrected_energy_eV": [0.0, 0.22, 1.02, 1.82, 1.4, 1.08, 0.97], "lengths_angstrom": {"Ga16–H271": [1.63, 1.61, 1.59, 1.79, 2.06, 2.25, 2.33], "Ga30–H271": [2.18, 2.01, 1.95, 2.0, 2.14, 2.38, 2.45], "O80–H271": [2.75, 2.38, 1.87, 1.3, 1.0, 0.98, 1.0]}}}, "hydrogen's_vibrations_in_r²SCAN": {"moving_atoms_with_all_others_held": ["H271"], "harmonic_modes_per_cm": {"start": [762, 799, 1633], "top": ["1245i", 1045, 1340], "end": [805, 1194, 2948]}, "zero_point_energy_to_add_eV": {"barrier": {"H": -0.05, "D": -0.036}, "reverse_barrier": {"H": -0.159, "D": -0.112}, "reaction_energy": {"H": 0.109, "D": 0.077}}}, "rates": {"about": "Estimates as (kT/h) exp(−barrier/kT), with any zero-point term above, and with no entropy or tunnelling. They are for atoms that already lie as at that end, so the supply of a reactant isn't in them. A barrier under 0.15 eV has none, nor has a path with no top between its ends, or an end that is held or that lies over a dip. The isotope ratio is from the harmonic partition functions of the modes above. An error of 0.1 eV is a factor of 18 at 125 °C, and of 6 at 400 °C.", "forward at 125 °C": {"log10_per_second": {"HSE06": -10.0, "HISS": -13.3, "r²SCAN": -9.5}, "spread_in_decades": 3.8, "rate_over_that_with_D_for_every_moving_H": 1.7}, "forward at 400 °C": {"log10_per_second": {"HSE06": -0.4, "HISS": -2.4, "r²SCAN": -0.1}, "spread_in_decades": 2.3, "rate_over_that_with_D_for_every_moving_H": 1.5}, "reverse at 125 °C": {"log10_per_second": {"HSE06": 3.0, "HISS": 2.7, "r²SCAN": 4.3}, "spread_in_decades": 1.6, "rate_over_that_with_D_for_every_moving_H": 4.0}, "reverse at 400 °C": {"log10_per_second": {"HSE06": 7.3, "HISS": 7.1, "r²SCAN": 8.0}, "spread_in_decades": 0.9, "rate_over_that_with_D_for_every_moving_H": 2.4}}, "electrons_in_HSE06": {"gap of β-Ga₂O₃, eV": 4.19, "start": {"iao_charges": {"H271": -0.2, "Ga16": 1.01, "Ga30": 1.1, "Ga31": 1.11, "Ga32": 1.11, "O80": -0.76}, "localised orbitals over the valence edge of β-Ga₂O₃": [{"eV": 6.01, "spin": "both", "filling": 0.0, "largest_shares": {"H271": 0.06, "Ga16": 0.05, "Ga30": 0.04, "Ga31": 0.03}}]}, "top": {"iao_charges": {"H271": 0.17, "Ga16": 0.71, "Ga30": 1.07, "Ga31": 1.08, "Ga32": 1.11, "O80": -0.71}, "localised orbitals over the valence edge of β-Ga₂O₃": [{"eV": 1.31, "spin": "both", "filling": 1.0, "largest_shares": {"H271": 0.21, "Ga16": 0.17, "O80": 0.13, "O108": 0.07}}, {"eV": 5.53, "spin": "both", "filling": 0.0, "largest_shares": {"H271": 0.05, "Ga32": 0.04, "Ga16": 0.04, "Ga31": 0.04}}]}, "end": {"iao_charges": {"H271": 0.38, "Ga16": 0.64, "Ga30": 1.0, "Ga31": 1.04, "Ga32": 1.07, "O80": -0.68}, "localised orbitals over the valence edge of β-Ga₂O₃": [{"eV": 1.47, "spin": "both", "filling": 1.0, "largest_shares": {"Ga16": 0.31, "Ga30": 0.08, "Ga31": 0.06, "O97": 0.05}}, {"eV": 5.61, "spin": "both", "filling": 0.0, "largest_shares": {"Ga30": 0.11, "Ga31": 0.05, "Ga16": 0.04, "O71": 0.03}}]}}, "ends_in_HSE06": {"start": [{"atom": "H271", "bonds_angstrom": {"Ga16": 1.644}}, {"atom": "Ga16", "bonds_angstrom": {"H271": 1.644, "O108": 1.807, "O95": 1.831, "O97": 1.836}, "bond_angles_degrees": [104.5, 105.6, 107.9, 109.4, 113.5, 116.1]}, {"atom": "Ga30", "bonds_angstrom": {"O85": 1.867, "O71": 1.925, "O80": 1.928, "O63": 2.042, "O69": 2.043}}, {"atom": "Ga31", "bonds_angstrom": {"O78": 1.863, "O88": 1.91, "O73": 1.932, "O69": 1.974, "O61": 2.084}}, {"atom": "Ga32", "bonds_angstrom": {"O79": 1.861, "O82": 1.913, "O73": 1.924, "O63": 1.969, "O70": 2.064}}, {"atom": "O80", "bonds_angstrom": {"Ga24": 1.851, "Ga30": 1.928, "Ga29": 1.945}, "bond_angles_degrees": [103.6, 120.8, 122.0]}], "end": [{"atom": "H271", "bonds_angstrom": {"O80": 0.994}}, {"atom": "Ga16", "bonds_angstrom": {"O97": 1.891, "O95": 1.914, "O108": 1.939}, "bond_angles_degrees": [94.7, 100.6, 104.1]}, {"atom": "Ga30", "bonds_angstrom": {"O85": 1.906, "O71": 1.924, "O63": 1.977, "O69": 2.015, "O80": 2.143}}, {"atom": "Ga31", "bonds_angstrom": {"O78": 1.901, "O88": 1.912, "O73": 1.941, "O69": 2.019, "O61": 2.086}}, {"atom": "Ga32", "bonds_angstrom": {"O79": 1.884, "O82": 1.92, "O73": 1.926, "O63": 1.984, "O70": 2.052}}, {"atom": "O80", "bonds_angstrom": {"H271": 0.994, "Ga24": 1.929, "Ga30": 2.143, "Ga29": 2.169}, "bond_angles_degrees": [94.9, 95.0, 95.6, 122.4, 123.8, 124.5]}]}, "near_atoms_in_HSE06_angstrom": {"start": {"H271": [-1.48, 0.22, 0.25], "O80": [1.2, -0.42, 0.46], "Ga16": [-1.39, 0.13, -1.39], "Ga30": [-0.25, -1.07, 1.55], "O108": [-0.2, -1.06, -2.05], "O61": [0.64, 2.36, 0.42], "O69": [-0.01, 0.77, 2.41], "Ga29": [1.85, 1.13, 1.43], "O71": [-0.94, -2.51, 0.48], "Ga20": [0.82, 2.23, -1.47], "Ga31": [-1.1, 2.16, 1.54], "O95": [-0.9, 1.8, -1.95], "Ga24": [2.35, -1.61, -0.39], "O104": [1.93, 1.08, -2.36], "O63": [-2.09, -1.25, 2.43], "O85": [0.75, -2.1, 2.74], "O97": [-3.09, -0.35, -1.91], "Ga14": [1.24, -0.52, -3.31], "O88": [-2.12, 3.06, 0.2], "O90": [1.9, -3.27, 0.24], "O116": [2.48, -1.73, -2.23], "Ga32": [-3.46, -0.12, 1.58], "O73": [-2.69, 1.45, 2.38], "O89": [2.85, 0.05, 2.68], "O86": [4.04, -1.16, 0.2], "O70": [-3.73, -1.85, 0.48], "O82": [-4.33, 0.92, 0.23]}, "top, those over 0.1 Å from the start": {"H271": [0.0, 0.0, 0.0], "Ga16": [-1.33, 0.13, -1.21], "Ga30": [-0.36, -1.09, 1.63]}, "end, those over 0.1 Å from the start": {"H271": [0.73, -0.46, -0.57], "O80": [1.25, -0.52, 0.27], "Ga16": [-1.47, 0.2, -1.02], "Ga30": [-0.42, -1.03, 1.52], "O108": [-0.19, -0.94, -1.94], "Ga31": [-1.12, 2.07, 1.44], "Ga24": [2.53, -1.79, -0.42]}}, "other_routes_in_r²SCAN": ["Its top lies 0.05 eV over the given one's."], "run_times": ["r²SCAN relaxation in our DFT code (270 atoms): 60 s on 16 vCPUs (AMD EPYC).", "r²SCAN single point with a search for lower states in our DFT code, 4 runs (270 atoms): 108 to 509 s each on 16 vCPUs (AMD EPYC, Intel Xeon).", "sketches of the reaction's routes from a model of springs: 4 s on 2 vCPUs (AMD EPYC).", "searches for saddles and their ends with a learned potential, and not DFT (270 atoms): 31 s on one shared H100.", "r²SCAN single point in our DFT code, 4 runs (270 atoms): 39 to 71 s each on 16 vCPUs (AMD EPYC, Intel Xeon).", "r²SCAN relaxation of a reaction's end in our DFT code, 4 runs (270 atoms): 79 to 265 s each on 16 vCPUs (AMD EPYC, Intel Xeon).", "r²SCAN elastic band in our DFT code, 2 runs (270 atoms): 532 to 881 s each on 16 vCPUs (AMD EPYC).", "HSE06 relaxation in our DFT code (270 atoms): 278 s on 16 vCPUs (AMD EPYC).", "HSE06 single point with a search for lower states in our DFT code, 4 runs (270 atoms): 558 to 1,378 s each on 32 vCPUs (AMD EPYC, AMD EPYC 9755, Intel Xeon).", "HSE06 relaxation of a reaction's end in our DFT code, 2 runs (270 atoms): 276 to 331 s each on 16 vCPUs (AMD EPYC, Intel Xeon).", "HSE06 elastic band in our DFT code (270 atoms): 3,220 s on 32 vCPUs (Intel Xeon).", "HISS single point with a search for lower states in our DFT code, 4 runs (270 atoms): 734 to 2,233 s each on 32 vCPUs (AMD EPYC, Intel Xeon).", "r²SCAN displacements of hydrogen in our DFT code, 3 runs (270 atoms): 288 to 435 s each on 16 vCPUs (Intel Xeon)."]}